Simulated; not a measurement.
{"formula": "Y8BiSb3Te4", "space_group": "R-3m", "property": "plasma frequency and Fermi velocity", "method": {"name": "r²SCAN+rVV10", "program": "The DFT code and BoltzTraP2 26.3.1", "known_error": "In our tests on 28 metals, its plasma frequencies missed the measured ones by 13% in the median and were mostly too high, most of all in the magnets Fe and FeSn, at 1.7 and 2.6 times the measured."}, "notes": ["BoltzTraP2 interpolated the bands from 2496 irreducible k-points. The sums over the Fermi surface are at 300 K, without spin–orbit coupling. The plasma frequency is Drude's, unscreened. All electrons are taken to have one mean free path λ, which isn't calculated. Correlations that make electrons heavier are left out."], "structure": {"cell": {"a": 8.742, "c": 21.37}, "sites": [["Y", "6c", 0, 0, 0.2537], ["Y", "18h", 0.1647, 0.8353, 0.5862], ["Bi", "3a", 0, 0, 0], ["Sb", "9e", 0.5, 0, 0], ["Te", "3b", 0, 0, 0.5], ["Te", "9d", 0.5, 0, 0.5]], "relaxed_in": "r²SCAN+rVV10", "starting_structure": "a calculated one from the Alexandria database"}, "values": {"plasma_frequency_eV": 4.21, "rms_fermi_velocity_1e5_m_per_s": 7.15, "resistivity_times_mean_free_path_1e-16_ohm_m2": 20.7, "lowest_plasma_frequency_eV": 4.14, "highest_plasma_frequency_eV": 4.25, "resistivity_times_mean_free_path_along_best_axis_1e-16_ohm_m2": 20.5, "resistivity_times_mean_free_path_along_worst_axis_1e-16_ohm_m2": 21.2}, "ground_state": {"method": "r²SCAN+rVV10", "program": "dft", "energy_above_hull_meV_per_atom": 3, "magnetic_order": "none"}, "notes_on_the_results": {"notes": ["The plasma frequency is 4.25 eV in the ab plane and 4.14 along c, with a root mean square of 4.21. On their own k-mesh, these sums have 0.39 states per eV and atom at the Fermi level.", "The resistivity times λ is 20.5 × 10⁻¹⁶ Ω m² in the ab plane and 21.2 along c, with a harmonic mean of 20.7."]}, "run_times": {"this_property": ["r²SCAN+rVV10 single point with band energies, 12 runs (16 atoms, 98 k-points): from 12 s (bands at 28 k-points) to 2.7 min (bands at 1,248 k-points) on 16 vCPUs (AMD EPYC), summing to 15 min.", "BoltzTraP2, band interpolation and Boltzmann transport, 6 runs (16 atoms, 6 bands): from 3 s (49 irreducible k-points) to 49 s (2,496 irreducible k-points) on 4 vCPUs (AMD EPYC), summing to 72 s.", "Together these used 4.1 vCPU-hours."]}}